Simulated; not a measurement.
{"formula": "BiSn4Te7", "space_group": "P-3m1", "property": "orbital make-up of the electronic states", "method": {"name": "r²SCAN+rVV10, with Löwdin's projections of the states", "program": "our DFT code", "known_error": "In our tests on 61 crystals, our DFT code and VASP agreed within 0.05 eV on a centre and 1 point on a share nine times in ten, but another choice of orbitals often changes a share by 10 to 60% of itself, and typically moves a centre by 0.1 eV, or by 0.3 for an early metal's d and 0.7 for a metal's p."}, "notes": ["Our DFT code projects the states on free atoms' orbitals, made orthogonal by Löwdin's method, and our own script averages over energy, so counts and shares are approximate.", "A shell's centre is the mean energy of the middle 80% of its filled states, over all its element's atoms, and its marks are the means around their 10% and 90% points. Its count includes its share of the bonds, so a formally empty shell has one too.", "Energies are from the Fermi level, and states are counted down to −17 eV. A shell may have gaps between its marks, so its centre is a mean and needn't be a level. Weight in a distant band can pull a mark far out, and the centre too.", "Densities of states are of both spins, and are converged to about 5%, except beside narrow peaks and in dips. Those at the Fermi level are averaged over about 0.1 eV, so beside a steep edge they take in its tail.", "The rest of the states lies in shells that aren't named, such as most elements' outer s, or in no orbital, as between the atoms.", "These states are calculated without spin–orbit coupling, which would split Bi 6p, Sn 5p and Te 5p."], "values": {"filled_shells": {"Bi 6s": {"electrons_per_atom": 2.0, "centre_eV": -10.95, "lower_mark_eV": -13.1, "upper_mark_eV": -4.8}, "Bi 6p": {"electrons_per_atom": 2.7, "centre_eV": null, "lower_mark_eV": null, "upper_mark_eV": -1.4}, "Sn 5s": {"electrons_per_atom": 1.7, "centre_eV": -6.65, "lower_mark_eV": -10.5, "upper_mark_eV": -1.2}, "Sn 5p": {"electrons_per_atom": 2.2, "centre_eV": null, "lower_mark_eV": null, "upper_mark_eV": -1.4}, "Te 5s": {"electrons_per_atom": 1.8, "centre_eV": -11.15, "lower_mark_eV": -12.3, "upper_mark_eV": -6.9}, "Te 5p": {"electrons_per_atom": 4.2, "centre_eV": -2.64, "lower_mark_eV": -5.8, "upper_mark_eV": -0.8}}, "states_at_the_fermi_level_per_eV_per_atom": 0.37, "mean_states_per_eV_per_atom_in_ranges_from_the_fermi_level": {"−1.5 to 0 eV": 0.55, "−0.3 to 0 eV": 0.48, "0 to 0.3 eV": 0.48, "0 to 1.5 eV": 0.21}, "shares_at_the_fermi_level_percent": {"Te 5p": 61, "Sn 5s": 19, "Sn 5p": 10, "Bi 6p": 4, "Te 5s": 2, "Bi 6s": 1, "the rest": 2}, "states_at_the_fermi_level_per_eV_per_atom_of_its_element": {"Bi 6s": 0.026, "Bi 6p": 0.2, "Sn 5s": 0.22, "Sn 5p": 0.11, "Te 5s": 0.012, "Te 5p": 0.39}}, "structure": {"cell": {"a": 4.295, "c": 24.372}, "sites": [["Bi", "1a", 0, 0, 0], ["Sn", "2d", "1/3", "2/3", 0.1683], ["Sn", "2d", "1/3", "2/3", 0.4212], ["Te", "1b", 0, 0, 0.5], ["Te", "2c", 0, 0, 0.2344], ["Te", "2d", "1/3", "2/3", 0.6456], ["Te", "2d", "1/3", "2/3", 0.9213]], "relaxed_in": "r²SCAN+rVV10", "starting_structure": "a calculated one from the Alexandria database"}, "ground_state": {"method": "r²SCAN+rVV10", "program": "our DFT code", "energy_above_hull_meV_per_atom": 9, "magnetic_order": "none"}, "notes_on_the_results": {"notes": ["Part of Bi 6p lies far down, among the s bands, which pull its lower mark down to −9.2 eV, and can pull its centre too, which comes out at −3.70 eV, so neither is given as a value.", "Part of Sn 5p lies far down, among the s bands, which pull its lower mark down to −11.3 eV, and can pull its centre too, which comes out at −3.97 eV, so neither is given as a value.", "Within 1.5 eV of the Fermi level the density of states, per eV and atom and averaged over about 0.1 eV, is highest (0.82) at −1.25 eV. Unaveraged, it is under 0.002, as in a gap or a very light band, from about +1.03 to +1.23 eV."]}, "run_times": {"this_property": ["Our DFT code, r²SCAN+rVV10 single point with density of states (12 atoms, 300 k-points, 972-point k-mesh for the density of states): 34 s on 16 vCPUs (AMD EPYC)."]}}